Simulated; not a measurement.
{"formula": "NdMo2SbO9", "space_group": "C2/c", "property": "effective masses", "method": {"name": "r²SCAN without spin–orbit coupling or phonons, as the bare bands' conductivity masses, averaged over each edge's carriers at 300 K", "program": "Our DFT code and BoltzTraP2 26.3.1"}, "notes": ["A carrier's mass is the harmonic mean over directions.", "The distance to the next band is the least at one k-point, among the states within 0.1 eV of the edge.", "A density-of-states mass gives the effective density of states at 300 K, and can lie under the conductivity mass where a band isn't parabolic.", "Real 4f levels, which are left out, can lie within the gap, and then take the place of a band edge.", "Coordinates of k are in the reciprocal axes of the conventional cell.", "The remaining notes are on the crystal's structure and ground state.", "Nd is calculated as trivalent, with its 4f electrons held in the core, so their moment and levels are left out. Its PAW file is pslibrary's, regenerated with an added f projector that was set by agreement with VASP.", "The gap in r²SCAN is usually too narrow, but the 4f levels that are left out, above all Pr's and Tb's, can really lie inside a wide gap, and make the real one narrower still.", "The ground state's values with spin–orbit coupling are our DFT code's without it, plus the changes that VASP finds in r²SCAN, since our DFT code can't add it with our PAW files that hold 4f electrons in the core."], "caution": "Some of these results are doubtful; see the notes after them.", "values": {"electron_mass_mₑ": 3.2, "electron_masses_by_direction_mₑ": {"at 2° from [10−1]": 2.5, "at 11° from [101]": 3.5, "along b": 4.2}, "electron_density_of_states_mass_mₑ": 3.6, "effective_density_of_conduction_states_at_300_K_per_cm3": 1.7e+20, "conduction_bottom_at": "near k = (0.42, 0, 0.14)", "distance_to_the_next_conduction_band_eV": 0.0, "hole_mass_mₑ": 12, "hole_masses_by_direction_mₑ": {"at 11° from [10−1]": 5.8, "at 2° from [101]": 19, "along b": 41}, "hole_density_of_states_mass_mₑ": 7.2, "effective_density_of_valence_states_at_300_K_per_cm3": 4.9e+20, "valence_top_at": "Γ", "distance_to_the_next_valence_band_eV": 0.0}, "structure": {"cell": {"a": 13.111, "b": 14.446, "c": 10.925, "beta": 123.66}, "sites": [["Nd", "4e", 0, 0.1242, 0.25], ["Nd", "4e", 0, 0.674, 0.25], ["Mo", "8f", 0.1547, 0.1055, 0.0279], ["Mo", "8f", 0.2476, 0.1872, 0.6975], ["Sb", "8f", 0.1344, 0.4856, 0.537], ["O", "8f", 0.0182, 0.4433, 0.5994], ["O", "8f", 0.079, 0.0172, 0.9008], ["O", "8f", 0.0861, 0.2114, 0.9417], ["O", "8f", 0.1229, 0.2618, 0.28], ["O", "8f", 0.1413, 0.0863, 0.178], ["O", "8f", 0.1419, 0.1615, 0.5125], ["O", "8f", 0.1807, 0.2658, 0.7557], ["O", "8f", 0.1899, 0.4084, 0.9267], ["O", "8f", 0.206, 0.4199, 0.1966]], "relaxed_in": "r²SCAN", "starting_structure": "a calculated one from the Materials Project"}, "ground_state": {"method": "r²SCAN", "program": "our DFT code", "energy_above_hull_meV_per_atom": 0, "magnetic_order_without_4f_moments": "none"}, "notes_on_the_results": {"on_the_method": {"known_error": "We have no test on bands as narrow as its electrons' and holes', whose masses depend strongly on the functional, and whose real carriers often hop as small polarons."}}, "run_times": {"this_property": ["Our DFT code, r²SCAN single point with band energies, 6 runs (52 atoms, 12 k-points): from 10 s (bands at 1 k-point) to 4.1 min (bands at 320 k-points) on 16 vCPUs (Intel Xeon), summing to 10 min.", "BoltzTraP2, band interpolation and Boltzmann transport (52 atoms, 14 bands, 350 irreducible k-points): 8 s on 4 vCPUs (Intel Xeon).", "Together these used 2.7 vCPU-hours."]}}